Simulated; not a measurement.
{"formula": "Cu6TaNbSe8", "space_group": "F-43m", "property": "relaxed structure and formation energy", "method": {"name": "r²SCAN", "program": "dft", "known_error": "On compounds other than oxides and halides in our tests, it missed measured formation enthalpies by 0.06 eV per atom and volumes by 1.6% on average. Its competing phases and elements may have used one too. Put on one zero, their energies agreed within 0.13 meV per atom in nine of ten, but about one magnetic run in fifty ended in another state."}, "notes": ["A learned potential took the relaxation's first steps, and DFT finished it. No distortion of lower symmetry was looked for, except any that an order of spins or orbitals brings, so the crystal may be unstable against one.", "The values with spin–orbit coupling rest on a further run, with no atom moved. All the others leave it out.", "The hull is built from a list of measured and predicted phases of these elements, in the same method. Most of those were relaxed by a learned potential and then loosely by DFT, which in a few left the potential's cell as it was.", "In our tests the cohesive energies of 22 transition metals missed by 0.4 eV per atom on average, and a compound carries its elements' errors in proportion.", "A label such as Se1 counts that element's sites, in the structure's order.", "The formation energy is relative to fcc Cu, bcc Ta, bcc Nb and trigonal Se.", "Our list of phases has no other structure of this formula, so none was compared.", "The relaxed crystal is itself among the listed phases, one from the Materials Project.", "r²SCAN puts Cu's and Ag's filled d levels too high, so such a compound's gap is typically 0.6 to 1.1 eV too narrow, and can close."], "caution": "Some of these results are doubtful; see the notes after them.", "values": {"formation_energy_eV_per_atom": -0.604, "energy_above_hull_meV_per_atom": 0, "cohesive_energy_eV_per_atom": 4.23, "band_gap_eV": 1.63, "density_g_per_cm3": 5.88, "volume_Å3_per_atom": 22.73, "magnetic_order": "none", "formation_energy_with_spin_orbit_eV_per_atom": -0.603, "band_gap_with_spin_orbit_eV": 1.61, "dimensions_of_bonding": 3, "is_polar": false, "nearest_neighbours_Å": {"Ta–Se": 2.44, "Cu–Se": 2.45, "Nb–Se": 2.45}, "neighbours": {"Cu": "4 Se at 2.45 Å, 1 Nb at 2.83 Å and 1 Ta at 2.84 Å [CuSe₄ tetrahedron]", "Ta": "4 Se at 2.44 Å and 6 Cu at 2.84 Å [TaSe₄ tetrahedron]", "Nb": "4 Se at 2.45 Å and 6 Cu at 2.83 Å [NbSe₄ tetrahedron]", "Se1": "1 Ta at 2.44 Å and 3 Cu at 2.45 Å", "Se2": "1 Nb at 2.45 Å and 3 Cu at 2.45 Å"}, "lowest_mixture_of_other_formulas": [{"formula": "Cu3NbSe4", "space_group": "P-43m", "share_of_atoms": 0.5, "formation_energy_eV_per_atom": -0.609, "structure_is_from": "the Materials Project"}, {"formula": "Cu3TaSe4", "space_group": "P-43m", "share_of_atoms": 0.5, "formation_energy_eV_per_atom": -0.599, "structure_is_from": "the Materials Project"}], "energy_above_that_mixture_meV_per_atom": 0}, "structure": {"cell": {"a": 11.33}, "sites": [["Cu", "24f", 0.2503, 0, 0], ["Ta", "4a", 0, 0, 0], ["Nb", "4b", 0.5, 0.5, 0.5], ["Se", "16e", 0.1245, 0.1245, 0.1245], ["Se", "16e", 0.6247, 0.6247, 0.6247]], "relaxed_in": "r²SCAN", "before_relaxation": {"source": "a calculated one from the Materials Project", "space_group": "F-43m", "cell": {"a": 11.384}, "sites": [["Cu", "24f", 0.2501, 0, 0], ["Ta", "4a", 0, 0, 0], ["Nb", "4b", 0.5, 0.5, 0.5], ["Se", "16e", 0.1251, 0.1251, 0.1251], ["Se", "16e", 0.6252, 0.6252, 0.6252]]}}, "notes_on_the_results": {"notes": ["Through its 4 Se, Cu shares edges with 1 Ta and 1 Nb, and corners with 8 Cu (Cu–Se–Cu 110°). Through its 4 Se, Ta shares edges with 6 Cu. Through its 4 Se, Nb shares edges with 6 Cu.", "No moments survive from a start with parallel spins.", "Whether the band gap is direct is left open, since the calculated cell is nearly 8 copies of a smaller one, whose bands it folds together."]}, "run_times": {"relaxation_and_ground_state": ["r²SCAN single point, 3 runs (16 atoms): from 9 s (16 k-points) to 21 s (5×5×5 k-mesh) on 4 vCPUs (AMD EPYC), summing to 47 s.", "r²SCAN relaxation (16 atoms, 3×3×3 k-mesh, 4 steps): 17 s on 4 vCPUs (AMD EPYC).", "r²SCAN single point with band energies, 2 runs (16 atoms, 3×3×3 k-mesh): 20 s (bands at 12 k-points) and 24 s (bands at 22 k-points) on 4 vCPUs (AMD EPYC).", "r²SCAN+SOC single point with band energies (16 atoms, 16 k-points, bands at 8 k-points): 19 s on 16 vCPUs (AMD EPYC).", "Together these used 12 vCPU-minutes."]}}